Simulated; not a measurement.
{"formula": "SnO2", "space_group": "Pbcn", "property": "surface energy and band edges", "of": {"face": "(1 1 0)", "termination": "O, with Sn at 0.63 Å beneath it as cut"}, "method": {"name": "r²SCAN on a slab, with HSE06 for the band edges that are marked so", "program": "dft", "known_error": "In our tests on ten faces, ionisation energies were on average 0.4 eV off in HSE06 and 0.8 in r²SCAN, and up to 1.1 and 1.7 too low (MgO), and seven faces' affinities 0.3 and 0.4 eV off on average, and up to 0.9 and 1.2; the surface energy is untested."}, "notes": ["The band edges are the crystal's own, and leave out the face's states in the gap.", "The cut breaks 10.3 Sn–O (2.04 Å) bonds per nm², for the two new faces together.", "The slab is bare and stoichiometric. A learned potential (PET-OMat) chose its cut and starting positions, from which r²SCAN relaxed it, with its middle held. A reconstruction may have been missed.", "The values leave out spin–orbit coupling.", "The remaining notes are on the crystal's structure and ground state.", "The gap of an oxide of Zn, Cd, In or tetravalent Sn in r²SCAN is often half the real one."], "caution": "Some of these results are doubtful; see the notes after them.", "structure": {"cell": {"a": 4.731, "b": 5.745, "c": 5.239}, "sites": [["Sn", "4c", 0, 0.1651, 0.25], ["O", "8d", 0.2298, 0.1077, 0.5789]], "relaxed_in": "r²SCAN", "starting_structure": "a calculated one from the Open Quantum Materials Database", "slab": {"atoms": 60, "thickness_A": 18.3, "surface_cell": {"a": 5.24, "b": 7.44, "gamma": 90.0}}}, "values": {"surface_energy_J_per_m2": 1.52, "ionisation_energy_eV": 7.98, "electron_affinity_eV": 5.91, "ionisation_energy_hse06_eV": 8.83, "electron_affinity_hse06_eV": 5.69, "gap_at_face_eV": 1.5, "filled_surface_states_above_valence_top_eV": 0.57, "tensile_surface_stress_averaged_over_directions_N_per_m": -1.0, "outer_atoms_move_out_from_slab_middle_A": {"O": -0.01}}, "measured": ["Measured on SnO2 (P42/mnm): electron affinity 4.8 eV.", "Measured on SnO2 (P42/mnm): ionisation energy 7.9 eV (valence band maximum relative to vacuum).", "Measured on SnO2 (P42/mnm): ionisation energy 8.6 eV."], "ground_state": {"method": "r²SCAN", "program": "dft", "energy_above_hull_meV_per_atom": 17, "magnetic_order": "none"}, "notes_on_the_results": {"notes": ["The surface stress isn't converged with thickness: a thinner slab gives -1.5 N/m.", "The remaining notes are on the crystal's structure and ground state.", "The crystal lies 17 meV per atom above another structure of this formula, one from the Materials Project in space group P4_2/mnm."]}, "run_times": {"this_property": ["The learned potential PET-OMat, first guess at the structure, which DFT may not use (12 atoms): 10 s on 4 vCPUs (Intel Xeon).", "The learned potential PET-OMat, screening and relaxations of candidate slabs, 3 runs (at most 128 atoms): from 39 s (1 face) to 4.9 min (13 faces) on 16 vCPUs, summing to 7.6 min.", "r²SCAN relaxation in a fixed cell (36 atoms, 12 k-points, cell with vacuum, 5 steps): 34 s on 4 vCPUs (AMD EPYC 9R45).", "r²SCAN relaxation in a fixed cell, 7 runs (cell with vacuum): from 7 s (24 atoms, 16 k-points, 5 steps) to 63 s (132 atoms, 4 k-points, 5 steps) on 16 vCPUs (AMD EPYC), summing to 3.8 min.", "r²SCAN single point, 7 runs: from 7 s (12 atoms, 85 k-points) to 53 s (36 atoms, 12 k-points, cell with vacuum) on 4 vCPUs, summing to 2.1 min.", "r²SCAN single point, 8 runs (cell with vacuum): from 13 s (36 atoms, 20 k-points) to 2.9 min (132 atoms, 5 k-points) on 16 vCPUs, summing to 5.7 min.", "r²SCAN single point with band energies, 4 runs (cell with vacuum): from 26 s (36 atoms, 20 k-points, bands at 38 k-points) to 2.8 min (132 atoms, 5 k-points, bands at 13 k-points) on 16 vCPUs (AMD EPYC), summing to 5.1 min.", "r²SCAN single point with band energies, 2 runs (12 atoms, bands at 1 k-point): 6 s (64 k-points) and 6 s (54 k-points) on 4 vCPUs (AMD EPYC).", "HSE06 single point with band energies (12 atoms, 64 k-points, bands at 2 k-points): 26 s on 16 vCPUs (Intel Xeon).", "HSE06 single point, 2 runs (cell with vacuum): 56 s (24 atoms, 9 k-points) and 3.0 min (36 atoms, 6 k-points) on 16 vCPUs (AMD EPYC).", "HSE06 single point, 2 runs (84 atoms, 3 k-points, cell with vacuum): 11 to 17 min each on 32 vCPUs (AMD EPYC).", "Together these used 22 vCPU-hours.", "These runs were for 4 cuts of its faces together."]}}